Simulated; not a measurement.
{"formula": "KTlPbS2", "space_group": "C2/m", "property": "relaxed structure and formation energy", "method": {"name": "r²SCAN+rVV10", "program": "dft"}, "notes": ["The values with spin–orbit coupling rest on a further run, with no atom moved. All the others leave it out. In our tests on four compounds of Pb, formation energies lay 0.12 eV per atom below measured enthalpies on average without the coupling, and 0.03 below with it.", "The hull is built from a list of measured and predicted phases of these elements, in the same method. Most of those were relaxed by a learned potential and then loosely by DFT, which in a few left the potential's cell as it was.", "Without spin–orbit coupling, which lowers free atoms of Tl, Pb, Bi and Po, the cohesive energy is too high.", "A label such as S1 counts that element's sites, in the structure's order.", "The formation energy is relative to bcc K, hcp Tl, fcc Pb and orthorhombic S₈.", "Our list of phases has no other structure of this formula, so none was compared."], "caution": "Some of these results are doubtful; see the notes after them.", "values": {"formation_energy_eV_per_atom": -0.726, "energy_above_hull_meV_per_atom": 94, "cohesive_energy_eV_per_atom": 3.23, "band_gap_eV": 1.29, "gap_is_direct": false, "least_direct_gap_eV": 1.31, "density_g_per_cm3": 5.54, "volume_Å3_per_atom": 30.85, "magnetic_order": "none", "formation_energy_with_spin_orbit_eV_per_atom": -0.673, "band_gap_with_spin_orbit_eV": 1.21, "least_direct_gap_with_spin_orbit_eV": 1.21, "dimensions_of_bonding": 3, "is_polar": false, "nearest_neighbours_Å": {"Pb–S": 2.63, "Tl–S": 2.7, "K–S": 3.05}, "neighbours": {"K": "5 S (2 at 3.05, 1 at 3.07 and 2 at 3.09 Å) [KS₅ square pyramid]", "Tl": "2 S at 2.70 and 2.95 Å (84° apart) [1 more S at 3.40 Å]", "Pb": "4 S (1 at 2.63, 1 at 2.72 and 2 at 3.06 Å, the nearest two 88° apart) [PbS₄, with angles of 88, 94, 95 and 167°]", "S1": "2 Tl at 2.70 and 2.95 Å, 2 Pb at 3.06 Å and 2 K at 3.07 and 3.09 Å", "S2": "2 Pb at 2.63 and 2.72 Å (92° apart) and 3 K (2 at 3.05 and 1 at 3.09 Å)"}, "shortest_distances_of_other_pairs_Å": {"K–Tl": 3.6, "Tl–Tl": 3.78, "K–Pb": 3.82, "Pb–Pb": 3.84}, "lowest_mixture_of_other_formulas": [{"formula": "K2Pb2S3", "space_group": "Fdd2", "share_of_atoms": 0.7, "formation_energy_eV_per_atom": -0.993, "structure_is_from": "our own calculations"}, {"formula": "Tl2S", "space_group": "P3", "share_of_atoms": 0.3, "formation_energy_eV_per_atom": -0.418, "structure_is_from": "the Materials Project"}], "energy_above_that_mixture_meV_per_atom": 94}, "structure": {"cell": {"a": 12.714, "b": 6.084, "c": 8.172, "beta": 102.58}, "sites": [["K", "4i", 0.1668, 0, 0.0928], ["Tl", "4i", 0.1689, 0, 0.5338], ["Pb", "4i", 0.5261, 0, 0.7776], ["S", "4i", -0.0271, 0, 0.264], ["S", "4i", 0.353, 0, 0.9044]], "relaxed_in": "r²SCAN+rVV10", "before_relaxation": {"source": "a calculated one from the Alexandria database", "space_group": "C2/m", "cell": {"a": 14.316, "b": 6.217, "c": 8.723, "beta": 91.8}, "sites": [["K", "4i", 0.1477, 0, 0.0041], ["Tl", "4i", 0.1398, 0, 0.5104], ["Pb", "4i", 0.4965, 0, 0.7815], ["S", "4i", 0.0024, 0, 0.2723], ["S", "4i", 0.3685, 0, 0.9991]]}}, "notes_on_the_results": {"notes": ["DFT reaches this structure both by itself and after a learned potential has taken the relaxation's first steps. No distortion of lower symmetry was looked for, except any that an order of spins or orbitals brings, so the crystal may be unstable against one.", "The crystal's relaxation moved far from the starting structure.", "Through its 4 S, Pb shares an edge with 1 Pb, and corners with 2 Pb (Pb–S–Pb 167°). That count leaves out K and Tl.", "No moments survive from a start with parallel spins.", "The band gap is indirect, from a point near k = (0, 0.5, 0) to a point near k = (0, 0.34, 0). At their nearest, the two edges' k-points lie 0.16 Å⁻¹ apart. The least direct gap lies at a point near k = (0, 0.48, 0). Here k is in the reciprocal axes of the conventional cell.", "Spin–orbit coupling narrows the gap in r²SCAN+rVV10 little, if at all. In our tests on such compounds of Pb, Bi or Po, that gap was typically 20 to 30% narrower than HSE06's, which may itself be too wide."], "on_the_method": {"known_error": "On compounds with a large volume per atom in our tests, it missed measured formation enthalpies by 0.06 eV per atom and volumes by 1.7% on average. Its competing phases and elements may have used any of our builds. Put on one zero, their energies agreed within 0.13 meV per atom in nine of ten, but about one magnetic run in fifty ended in another state."}}, "run_times": {"relaxation_and_ground_state": ["The learned potential PET-MAD, first guess at the structure, which DFT may not use (10 atoms): 9 s on 4 vCPUs (AMD EPYC).", "r²SCAN+rVV10 single point, 4 runs (10 atoms): from 11 s (30 k-points) to 23 s (30 k-points, spin-polarised) on 4 vCPUs (Intel Xeon), summing to 75 s.", "r²SCAN+rVV10 relaxation, 4 runs (10 atoms): from 6 s (30 k-points, 2 steps) to 19 s (30 k-points, 14 steps) on 16 vCPUs (Intel Xeon), summing to 44 s.", "r²SCAN+rVV10 single point with band energies (10 atoms, 30 k-points, bands at 79 k-points): 9 s on 16 vCPUs (Intel Xeon).", "r²SCAN+rVV10 single point with band energies, 2 runs (10 atoms, 30 k-points): 20 s (bands at 32 k-points) and 20 s (bands at 30 k-points) on 4 vCPUs (Intel Xeon).", "r²SCAN+rVV10+SOC single point with band energies (10 atoms, 30 k-points, bands at 12 k-points): 12 s on 16 vCPUs (Intel Xeon).", "Together these used 26 vCPU-minutes."]}}